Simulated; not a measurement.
{"material": "Cu(111) on NiGe(111) (MnP structure)", "family": "metal films on silicides and a germanide", "design": {"metal": "Cu(111)", "substrate": "NiGe(111)"}, "interface": "Cu(111) on NiGe(111) (MnP structure)", "metal_structure": "fcc", "model": "A clean film on a clean face, at 0 K. It is strained to a common cell with at least six of its atoms to a layer, and never to a smaller one or a multiple of that, even where the two lattices match, so it usually meets the face at many different sites. The work of adhesion is the work to part them, or twice the metal's surface energy if that is less. The contact angle follows from it by the Young–Dupré equation.", "method": "r²SCAN+rVV10 with PAW at 450 eV, in the DFT code. The learned potential PET-MAD searched for the face's reconstruction and the film's placing, and DFT relaxed the lowest that it found, with the ceramic's lower half held and the film's outer layers rigid. There is no dipole correction. Each material's crystal and surface energy, and an insulator's band edges, were calculated once beforehand, and aren't among this design's timed runs.", "check_against_measurements": {"summary": "No measurement of wetting was found for these crystals, so the values are unchecked. On insulating oxides and halides, the same method's changes were 0.73 J/m² off, against 0.84 for predicting none.", "properties": {}}, "work_of_adhesion_J_per_m2": 2.7, "work_to_part_J_per_m2": 2.7, "work_to_part_before_sides_relax_J_per_m2": 2.94, "work_to_part_by_PET_MAD_J_per_m2": 2.25, "given_back_as_sides_relax_J_per_m2": {"film": 0.05, "ceramic": 0.19}, "contact_angle_degrees": 63, "metal_surface_energy_J_per_m2": 1.85, "ceramic_surface_energy_mean_of_both_faces_J_per_m2": 1.65, "first_layer_above_highest_ceramic_atom_angstrom": 1.95, "first_layer_to_nearest_ceramic_atom": {"Cu–Ge": {"least_angstrom": 2.33, "mean_angstrom": 2.48, "film_atoms": 15, "film_atoms_near_the_least": 15, "near_means_within_angstrom": 0.35}, "Cu–Ni": {"least_angstrom": 2.54, "mean_angstrom": 3.01, "film_atoms": 15, "film_atoms_near_the_least": 7, "near_means_within_angstrom": 0.35}}, "in_the_top_angstrom_of_a_cell_of_the_bare_face": "3 Ge", "area_angstrom2": 81.6, "film_principal_strains": [0.0319, -0.0398], "angle_as_laid_between_film_shortest_in_plane_bond_and_face_shortest_repeat_degrees": 31.0, "k_mesh": [4, 2, 1], "crystals": ["NiGe is indexed in Pnma, with a = 5.301 Å, b = 3.433 Å, c = 5.782 Å, as DFT relaxed it. It started from the Crystallography Open Database's entry 9008935, which PET-MAD relaxed first."], "structure_relaxed_by_PET_MAD": {"cell_angstrom": [[-1.866, 6.46, 0.0], [-10.765, -6.46, 0.0], [0.0, 0.0, 28.021]], "elements": ["Ge", "Ge", "Ni", "Ni", "Ge", "Ge", "Ge", "Ge", "Ni", "Ni", "Ge", "Ge", "Ni", "Ni", "Ni", "Ni", "Ge", "Ge", "Ni", "Ni", "Ge", "Ge", "Ge", "Ge", "Ni", "Ni", "Ge", "Ge", "Ni", "Ni", "Ni", "Ni", "Ge", "Ge", "Ni", "Ni", "Ge", "Ge", "Ge", "Ge", "Ni", "Ni", "Ge", "Ge", "Ni", "Ni", "Ni", "Ni", "Ge", "Ge", "Ni", "Ni", "Ge", "Ge", "Ge", "Ge", "Ni", "Ni", "Ge", "Ge", "Ni", "Ni", "Ni", "Ni", "Cu", "Cu", "Cu", "Cu", "Cu", "Cu", "Cu", "Cu", "Cu", "Cu", "Cu", "Cu", "Cu", "Cu", "Cu", "Cu", "Cu", "Cu", "Cu", "Cu", "Cu", "Cu", "Cu", "Cu", "Cu", "Cu", "Cu", "Cu", "Cu", "Cu", "Cu", "Cu", "Cu", "Cu", "Cu", "Cu", "Cu", "Cu", "Cu", "Cu", "Cu", "Cu", "Cu", "Cu", "Cu", "Cu", "Cu", "Cu", "Cu", "Cu", "Cu", "Cu", "Cu", "Cu", "Cu", "Cu", "Cu", "Cu", "Cu", "Cu"], "positions_angstrom": [[-5.816, 2.986, 5.5], [-10.265, -3.475, 5.5], [-5.622, -1.825, 5.874], [-11.937, -1.825, 5.874], [-4.12, -0.046, 5.765], [-10.436, -0.046, 5.765], [-3.363, 5.435, 5.924], [-7.812, -1.025, 5.924], [-6.379, 0.759, 6.163], [-10.828, -5.702, 6.163], [-1.985, 2.28, 6.201], [-8.301, 2.28, 6.201], [-4.21, 1.978, 6.999], [-8.659, -4.482, 6.999], [-3.294, -1.88, 7.229], [-9.61, -1.88, 7.229], [-5.588, -2.216, 8.124], [-11.903, -2.216, 8.124], [-1.098, -0.646, 8.326], [-7.413, -0.646, 8.326], [-5.98, 1.18, 8.425], [-10.429, -5.28, 8.425], [-3.387, 0.144, 8.519], [-9.702, 0.144, 8.519], [-1.968, 1.981, 8.674], [-8.284, 1.981, 8.674], [-3.775, 3.539, 8.74], [-8.224, -2.922, 8.74], [-6.042, 3.192, 9.642], [-10.491, -3.268, 9.642], [-5.157, -0.655, 9.914], [-11.472, -0.655, 9.914], [-2.944, 5.471, 10.664], [-7.375, -0.991, 10.686], [-2.962, 0.474, 10.82], [-9.241, 0.434, 10.825], [-1.526, 2.34, 10.943], [-7.836, 2.321, 10.971], [-5.129, 1.327, 11.495], [-9.448, -5.144, 11.487], [-3.829, 3.234, 11.077], [-8.256, -3.232, 10.977], [-3.904, -1.796, 11.52], [-10.259, -1.815, 11.57], [-1.762, 4.229, 12.288], [-6.091, -2.175, 12.254], [-0.657, 0.664, 12.361], [-7.18, 0.601, 12.497], [-3.506, 0.158, 14.28], [-9.22, 0.085, 14.128], [-5.333, 1.667, 13.981], [-9.557, -5.483, 14.069], [-3.828, 3.51, 14.181], [-8.841, -3.264, 14.378], [-7.473, 2.619, 14.086], [-0.81, 2.413, 14.018], [-4.142, -2.093, 13.991], [-10.688, -1.803, 14.017], [-6.124, -0.684, 14.182], [-12.836, -0.843, 14.244], [-4.033, 5.378, 12.825], [-8.35, -1.596, 12.867], [-2.847, 1.858, 12.937], [-7.478, -4.392, 12.905], [-13.479, 0.679, 16.236], [-15.546, 1.929, 16.055], [-11.335, 1.953, 16.42], [-13.384, 3.264, 16.303], [-13.6, -1.959, 16.328], [-9.18, 3.226, 16.345], [-11.246, 4.56, 16.344], [-11.429, -0.62, 16.283], [-7.083, 4.514, 16.306], [-9.126, 5.832, 16.33], [-9.296, 0.66, 16.429], [-4.882, 5.774, 16.429], [-6.946, 7.075, 16.328], [-7.124, 1.925, 16.364], [-5.02, 3.212, 16.297], [-12.943, -0.668, 18.377], [-14.983, 0.644, 18.366], [-10.79, 0.609, 18.43], [-12.84, 1.916, 18.402], [-14.898, 3.178, 18.355], [-8.616, 1.923, 18.426], [-10.679, 3.22, 18.424], [-12.755, 4.5, 18.386], [-6.464, 3.215, 18.4], [-8.524, 4.505, 18.402], [-10.584, 5.782, 18.429], [-4.311, 4.475, 18.419], [-6.376, 5.78, 18.422], [-8.424, 7.081, 18.412], [-6.277, 8.368, 18.36], [-12.359, -1.992, 20.465], [-14.416, -0.7, 20.465], [-10.206, -0.7, 20.465], [-12.263, 0.592, 20.465], [-14.32, 1.885, 20.465], [-8.053, 0.592, 20.465], [-10.11, 1.885, 20.465], [-12.168, 3.177, 20.465], [-5.9, 1.885, 20.465], [-7.957, 3.177, 20.465], [-10.015, 4.469, 20.465], [-3.747, 3.177, 20.465], [-5.804, 4.469, 20.465], [-7.862, 5.761, 20.465], [-5.709, 7.053, 20.465], [-13.666, 0.592, 22.521], [-15.724, 1.885, 22.521], [-11.514, 1.885, 22.521], [-13.571, 3.177, 22.521], [-13.762, -1.992, 22.521], [-9.361, 3.177, 22.521], [-11.418, 4.469, 22.521], [-11.609, -0.7, 22.521], [-7.208, 4.469, 22.521], [-9.265, 5.761, 22.521], [-9.456, 0.592, 22.521], [-5.055, 5.761, 22.521], [-7.112, 7.053, 22.521], [-7.303, 1.885, 22.521], [-5.15, 3.177, 22.521]]}, "structure_relaxed_by_DFT": {"cell_angstrom": [[-1.866, 6.46, 0.0], [-10.765, -6.46, 0.0], [0.0, 0.0, 28.021]], "elements": ["Ge", "Ge", "Ni", "Ni", "Ge", "Ge", "Ge", "Ge", "Ni", "Ni", "Ge", "Ge", "Ni", "Ni", "Ni", "Ni", "Ge", "Ge", "Ni", "Ni", "Ge", "Ge", "Ge", "Ge", "Ni", "Ni", "Ge", "Ge", "Ni", "Ni", "Ni", "Ni", "Ge", "Ge", "Ni", "Ni", "Ge", "Ge", "Ge", "Ge", "Ni", "Ni", "Ge", "Ge", "Ni", "Ni", "Ni", "Ni", "Ge", "Ge", "Ni", "Ni", "Ge", "Ge", "Ge", "Ge", "Ni", "Ni", "Ge", "Ge", "Ni", "Ni", "Ni", "Ni", "Cu", "Cu", "Cu", "Cu", "Cu", "Cu", "Cu", "Cu", "Cu", "Cu", "Cu", "Cu", "Cu", "Cu", "Cu", "Cu", "Cu", "Cu", "Cu", "Cu", "Cu", "Cu", "Cu", "Cu", "Cu", "Cu", "Cu", "Cu", "Cu", "Cu", "Cu", "Cu", "Cu", "Cu", "Cu", "Cu", "Cu", "Cu", "Cu", "Cu", "Cu", "Cu", "Cu", "Cu", "Cu", "Cu", "Cu", "Cu", "Cu", "Cu", "Cu", "Cu", "Cu", "Cu", "Cu", "Cu", "Cu", "Cu", "Cu", "Cu"], "positions_angstrom": [[-5.816, 2.986, 5.5], [-10.265, -3.475, 5.5], [-5.622, -1.825, 5.874], [-11.937, -1.825, 5.874], [-4.12, -0.046, 5.765], [-10.436, -0.046, 5.765], [-3.363, 5.435, 5.924], [-7.812, -1.025, 5.924], [-6.379, 0.759, 6.163], [-10.828, -5.702, 6.163], [-1.985, 2.28, 6.201], [-8.301, 2.28, 6.201], [-4.21, 1.978, 6.999], [-8.659, -4.482, 6.999], [-3.294, -1.88, 7.229], [-9.61, -1.88, 7.229], [-5.588, -2.216, 8.124], [-11.903, -2.216, 8.124], [-1.098, -0.646, 8.326], [-7.413, -0.646, 8.326], [-5.98, 1.18, 8.425], [-10.429, -5.28, 8.425], [-3.387, 0.144, 8.519], [-9.702, 0.144, 8.519], [-1.968, 1.981, 8.674], [-8.284, 1.981, 8.674], [-3.775, 3.539, 8.74], [-8.224, -2.922, 8.74], [-6.042, 3.192, 9.642], [-10.491, -3.268, 9.642], [-5.157, -0.655, 9.914], [-11.472, -0.655, 9.914], [-2.948, 5.464, 10.655], [-7.373, -1.011, 10.681], [-2.957, 0.47, 10.819], [-9.224, 0.412, 10.828], [-1.511, 2.321, 10.936], [-7.832, 2.309, 10.97], [-5.137, 1.336, 11.448], [-9.448, -5.151, 11.455], [-3.823, 3.233, 11.084], [-8.245, -3.238, 10.984], [-3.918, -1.808, 11.519], [-10.246, -1.817, 11.552], [-1.742, 4.208, 12.268], [-6.105, -2.193, 12.256], [-0.646, 0.657, 12.35], [-7.146, 0.591, 12.476], [-3.454, 0.158, 14.256], [-9.189, 0.072, 14.199], [-5.29, 1.678, 13.929], [-9.542, -5.482, 14.032], [-3.786, 3.52, 14.178], [-8.801, -3.261, 14.328], [-7.442, 2.604, 14.039], [-0.792, 2.419, 13.991], [-4.122, -2.104, 13.948], [-10.67, -1.808, 13.974], [-6.074, -0.669, 14.153], [-12.821, -0.857, 14.215], [-4.02, 5.347, 12.776], [-8.367, -1.549, 12.843], [-2.834, 1.868, 12.91], [-7.454, -4.452, 12.888], [-13.504, 0.702, 16.176], [-15.582, 1.94, 16.111], [-11.373, 1.981, 16.364], [-13.41, 3.29, 16.26], [-13.618, -1.934, 16.298], [-9.199, 3.246, 16.311], [-11.261, 4.584, 16.274], [-11.442, -0.59, 16.236], [-7.104, 4.528, 16.25], [-9.16, 5.855, 16.264], [-9.319, 0.704, 16.438], [-4.897, 5.787, 16.397], [-6.975, 7.082, 16.27], [-7.146, 1.938, 16.325], [-5.054, 3.223, 16.246], [-12.958, -0.653, 18.321], [-14.997, 0.653, 18.323], [-10.811, 0.632, 18.381], [-12.86, 1.931, 18.35], [-14.908, 3.195, 18.316], [-8.624, 1.943, 18.395], [-10.695, 3.232, 18.365], [-12.764, 4.521, 18.326], [-6.482, 3.226, 18.35], [-8.54, 4.523, 18.346], [-10.601, 5.792, 18.384], [-4.328, 4.478, 18.369], [-6.39, 5.784, 18.369], [-8.436, 7.085, 18.357], [-6.295, 8.372, 18.305], [-12.354, -2.002, 20.404], [-14.412, -0.71, 20.404], [-10.202, -0.71, 20.404], [-12.259, 0.582, 20.404], [-14.316, 1.874, 20.404], [-8.049, 0.582, 20.404], [-10.106, 1.874, 20.404], [-12.163, 3.166, 20.404], [-5.896, 1.874, 20.404], [-7.953, 3.166, 20.404], [-10.01, 4.458, 20.404], [-3.743, 3.166, 20.404], [-5.8, 4.458, 20.404], [-7.858, 5.75, 20.404], [-5.705, 7.042, 20.404], [-13.662, 0.582, 22.46], [-15.72, 1.874, 22.46], [-11.509, 1.874, 22.46], [-13.567, 3.166, 22.46], [-13.758, -2.002, 22.46], [-9.356, 3.166, 22.46], [-11.414, 4.458, 22.46], [-11.605, -0.71, 22.46], [-7.204, 4.458, 22.46], [-9.261, 5.75, 22.46], [-9.452, 0.582, 22.46], [-5.051, 5.75, 22.46], [-7.108, 7.042, 22.46], [-7.299, 1.874, 22.46], [-5.146, 3.166, 22.46]]}, "run_times": ["search of a film's placings with PET-MAD (124 atoms): 81 s on 16 vCPUs (Intel Xeon).", "r²SCAN+rVV10 relaxation of a slab, 5 runs (60 to 124 atoms): 33 to 681 s each on 16 vCPUs (AMD EPYC, Intel Xeon)."]}